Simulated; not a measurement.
{"formula": "YAg3Co4O12", "space_group": "Im-3", "property": "spin–orbit splittings at the band edges", "method": {"name": "r²SCAN with spin–orbit coupling", "program": "dft", "known_error": "In our tests on 11 semiconductors with no atom heavier than tellurium, r²SCAN's split-off energies were typically 5% under the measured ones (in Carrier and Wei, arXiv:cond-mat/0403409), while its gaps are usually too narrow, and its spin splittings have had only one test against measurement (Sakano et al., arXiv:1205.3005)."}, "notes": ["The bands, and so the gap, were made self-consistent with spin–orbit coupling, with no atom moved.", "The crystal has an inversion, which with time reversal keeps every level twofold, so no band's spins are split.", "The remaining notes are on the crystal's structure and ground state.", "In a compound of low-spin Fe, Co or Ni without moments, the gap in r²SCAN+U can be too wide as well as too narrow."], "structure": {"cell": {"a": 7.279}, "sites": [["Ag", "6b", 0, 0.5, 0.5], ["Y", "2a", 0, 0, 0], ["Co", "8c", 0.25, 0.25, 0.25], ["O", "24g", 0, 0.1805, 0.2915]], "relaxed_in": "r²SCAN+U (U = 2.3 eV on Co)", "starting_structure": "a calculated one from the Open Quantum Materials Database"}, "values": {"r²SCAN_gap_without_the_coupling_eV": 0.69, "r²SCAN_gap_with_the_coupling_eV": 0.68, "valence_top_at": "Γ", "conduction_bottom_at": "Γ", "valence_spin_splitting_meV": 0, "valence_spin_splitting_coefficient_α_eV_Å": 0, "conduction_spin_splitting_meV": 0, "conduction_spin_splitting_coefficient_α_eV_Å": 0}, "ground_state": {"method": "r²SCAN+U", "program": "dft", "energy_above_hull_meV_per_atom": 35, "magnetic_order": "none"}, "notes_on_the_results": {"notes": ["Without the coupling, the conduction edge at Γ is a threefold level. With it, the second pair of levels there lies under 1 meV higher than the first, and the third 35 meV higher. The closest fit to one threefold level has a split-off energy of 35 meV, with the reverse of the coupling's sign in p orbitals. That doesn't count as a value, since without the coupling another level lies only 237 meV beyond it, and may be among those pairs.", "Without the coupling, the valence edge isn't a threefold level that lies clear of the other bands, so it gets no split-off energy."]}, "run_times": {"this_property": ["r²SCAN single point, 2 runs (20 atoms): 7 s (4×4×4 k-mesh) and 13 s (6×6×6 k-mesh) on 4 vCPUs (Intel Xeon).", "r²SCAN single point with band energies (20 atoms, 5×5×5 k-mesh, bands at 59 k-points): 11 s on 16 vCPUs (Intel Xeon).", "r²SCAN single point with band energies (20 atoms, 5×5×5 k-mesh, bands at 2 k-points): 8 s on 4 vCPUs (Intel Xeon).", "r²SCAN+SOC single point with band energies (20 atoms, 5×5×5 k-mesh, with a search for the band edges over many further k-points): 6 s on 16 vCPUs (AMD EPYC).", "Together these used 6.4 vCPU-minutes."]}}